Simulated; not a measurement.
{"formula": "C5H5Br5", "space_group": "P2_1/c", "property": "refractive index and optical absorption", "method": {"name": "r²SCAN+rVV10 by independent particles, moved to HSE06's gap, without excitons, local fields, phonons or spin–orbit coupling", "program": "dft", "known_error": "In our tests on three crystals of molecules or rare-gas atoms the refractive index was 6 to 9% too high, partly because their relaxed cells are denser than the measured ones."}, "notes": ["The onsets rest on HSE06's gap, which is too narrow in such crystals, and leave out excitons, which lower a real edge and so take back much of that error, or reverse it. In our two tests, that gap lay 0.3 and 0.4 eV above the measured edge of absorption.", "Coordinates of k are in the reciprocal axes of the conventional cell.", "The remaining notes are on the crystal's structure and ground state.", "In a crystal of molecules, the gap in r²SCAN+rVV10 was typically 35 to 45% narrower than by G₀W₀ in our tests."], "structure": {"cell": {"a": 10.562, "b": 8.35, "c": 11.104, "beta": 100.86}, "sites": [["C", "4e", 0.181, 0.0238, 0.4449], ["C", "4e", 0.1848, 0.6436, 0.892], ["C", "4e", 0.2186, 0.6093, 0.7671], ["C", "4e", 0.302, 0.0439, 0.2836], ["C", "4e", 0.301, 0.1021, 0.4147], ["H", "4e", 0.0983, 0.7145, 0.8905], ["H", "4e", 0.0936, 0.0831, 0.3971], ["H", "4e", 0.2661, 0.1339, 0.2149], ["H", "4e", 0.2615, 0.7095, 0.7272], ["H", "4e", 0.3866, 0.0632, 0.4787], ["Br", "4e", 0.0555, 0.5699, 0.6493], ["Br", "4e", 0.1697, 0.0372, 0.6172], ["Br", "4e", 0.3008, 0.1662, 0.9318], ["Br", "4e", 0.3277, 0.7292, 0.4859], ["Br", "4e", 0.4776, 0.0001, 0.2591]], "relaxed_in": "r²SCAN+rVV10", "starting_structure": "a measured one from the Crystallography Open Database"}, "values": {"refractive_index_at_long_wavelengths": 1.82, "electronic_permittivity": 3.31, "refractive_index_at_589_nm": 1.85, "refractive_index_at_589_nm_by_polarisation": {"along b": 1.82, "at 36° from c": 1.83, "at 47° from a": 1.91}, "birefringence_at_long_wavelengths": 0.075, "birefringence_at_589_nm": 0.083, "abbe_number": 36, "onset_of_direct_absorption_at_1_per_μm_eV": 4.95, "onset_above_band_gap_eV": 0.1, "onset_of_direct_absorption_at_10_per_μm_eV": 5.23, "direct_absorption_at_589_nm_per_μm": 0, "efficiency_of_an_ideal_solar_cell_0.5_μm_thick_by_direct_absorption_percent": 0.0}, "ground_state": {"method": "r²SCAN+rVV10", "program": "dft", "energy_above_hull_meV_per_atom": 127, "magnetic_order": "none"}, "notes_on_the_results": {"notes": ["Every transition is moved up by 0.99 eV, which makes the least direct gap 4.90 eV, as in HSE06. The band gap in HSE06 is 4.85 eV, and without phonons nothing is absorbed between the two.", "The transition across r²SCAN+rVV10's least direct gap, at a point near k = (0, 0.17, 0), is weak: its Kane energy 2|p|²/m is 0.03 eV, as a mean over polarisations. The first transition at that point whose mean Kane energy is 1 eV or more lies 1.76 eV higher.", "The polarisations' onsets lie close together: their spread, from where one reaches 1 per μm to where all do, is 0.06 eV.", "Up to 12 eV, the mean ε₂, smoothed by 0.1 eV, has peaks of 3.8 at 7.5 eV and 5.2 at 9.5 eV."]}, "run_times": {"this_property": ["HSE06 single point with band energies (60 atoms, 8 k-points, bands at 6 k-points): 66 s on 32 vCPUs (Intel Xeon).", "r²SCAN+rVV10 single point with independent-particle optics (60 atoms, 24 k-points, 12-point k-mesh for the optics, 316 bands, k·p interpolation between the k-points): 1.8 min on 16 vCPUs (Intel Xeon).", "r²SCAN+rVV10 single point with independent-particle optics (60 atoms, 24 k-points, 1 k-point for the optics, 109 empty bands): 44 s on 16 vCPUs (AMD EPYC).", "Together these used 75 vCPU-minutes."]}}